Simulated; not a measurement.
{"formula": "FeBON", "space_group": "P4/nmm", "property": "optical response and colour of a metal", "method": {"name": "r²SCAN", "program": "dft", "known_error": "In our tests on 21 metals, its reflectance near 633 nm missed the measured one by 4 percentage points in the median, but by 19 to 28 in copper, TiN and AuAl₂, and in an earlier test by 38 in VN."}, "notes": ["The spectrum is that of independent particles, without local fields or spin–orbit coupling. The free electrons' damping isn't calculated, but taken as 0.1 eV. The transitions between bands are smeared by 0.1 eV, and their lifetimes, which would smooth peaks and dips, are left out.", "A reflectance is a flat surface's at normal incidence, and the colour is that of its mirror reflection in daylight. They and ε are means over polarisations. The film is free-standing and has that mean ε, and the sunlight is AM1.5G. The sphere is far smaller than the wavelength, and a value for a range is a mean over photon energy. The dip is the lowest clear local minimum from 390 to 750 nm, and its place is only rough.", "These are the figures of the magnetic order that is given, and can change much with that order. The plasma energy and colour can be far off if the moments are false.", "The lowest plasmon is taken as the first energy at which ε₁ rises through zero with an ε₂ under 2, or under 5 if that zero is sharp. The strongest peak of energy loss can lie far higher.", "The remaining notes are on the crystal's structure and ground state.", "A non-collinear magnetic order, of which none was calculated, may be lower.", "r²SCAN can give a metal moments that are too large, or that the real one lacks, and can choose the wrong order."], "structure": {"origin_choice": 2, "cell": {"a": 3.235, "c": 6.351}, "sites": [["Fe", "2a", 0.75, 0.25, 0], ["B", "2c", 0.25, 0.25, 0.4012], ["O", "2b", 0.75, 0.25, 0.5], ["N", "2c", 0.25, 0.25, 0.1709]], "relaxed_in": "r²SCAN", "starting_structure": "a calculated one from the Open Quantum Materials Database"}, "values": {"unscreened_plasma_energy_of_free_electrons_eV": 1.54, "least_unscreened_plasma_energy_over_polarisations_eV": 0.36, "polarisation_of_plasmon_and_onset": "across c", "lowest_plasmon_eV": 5.15, "interband_onset_eV": null, "reflectance_percent": {"450 nm": 25, "550 nm": 27, "633 nm": 35, "650 nm": 37}, "permittivity_at_633_nm": {"ε1": 1.3, "ε2": 7.2}, "dip_in_reflectance": {"wavelength_nm": 460, "reflectance_percent": 25}, "interband_ε2": {"0.5 eV": 8.7, "0.75 eV": 8.0, "1 eV": 9.2, "1.25 eV": 11, "1.5 eV": 16, "2 eV": 6.4, "3 eV": 8.6, "5 eV": 3.2}, "colour_CIELAB": {"L*": 60, "a*": 6, "b*": 3, "C*": 6}, "sunlight_absorbed_by_an_opaque_piece_percent": 66, "daylight_through_a_10_nm_film_percent": 58, "width_of_hyperbolic_range_eV": 0.0, "absorption_of_a_small_sphere_in_water_um2_per_um3": {"400 to 700 nm": 12, "700 to 1350 nm": 3.7}, "mean_interband_ε2_from_800_to_2500_nm": 10}, "ground_state": {"method": "r²SCAN", "program": "dft", "energy_above_hull_meV_per_atom": 812, "magnetic_order": "antiferromagnetic"}, "notes_on_the_results": {"notes": ["The free electrons' plasma energy is 1.54 eV (1.9 across c and 0.4 along c). The plasmon is given for light polarised across c, where the crystal conducts best. That polarisation's ε₁ first rises through zero at 0.34 eV, but with an ε₂ of 20 that is too damped to count as a plasmon. The lowest zero that is sharp, or has little loss, is the plasmon at 5.15 eV. By axis, the lowest plasmons are: 5.15 eV (a zero at 0.34 eV is too damped) across c and 7.29 eV along c.", "Up to 8 eV, the mean ε₂ of the transitions between bands has local peaks of 17 at 1.6 eV, 9.8 at 3.1 eV and 5.4 at 6.8 eV. For light polarised across c, the ε₂ of the transitions between bands is already over 1 at 0.3 eV, the lowest energy that is looked at, so no onset is given. A clear window, in which it stays under 1 just above the plasmon, is looked for only where the plasmon lies under 5 eV.", "At 633 nm, by axis, ε is −0.77 + 10i across c and 5.4 + 0.66i along c. Depending on the polarisation, it reflects 44% across c and 16% along c, a contrast of 28 points.", "Between 0.5 and 5 eV, a small sphere of it in water absorbs with its most prominent peak at 3.32 eV, where its cross-section for each volume is 29 μm² per μm³ and ε is 0.49 + 6.8i for the polarisation that absorbs most. By 5 eV that cross-section has risen further, to 64. The sphere's plasmon needs ε₁ near −3.5 and a small ε₂.", "From 1.71 eV to 2.01 eV, ε₁ is negative for one polarisation and positive for another, and that is the widest of several such stretches. But to count as hyperbolic it has to be larger in size than ε₂ in both, and no such range is 0.05 eV wide. Within that stretch it comes nearest at 1.92 eV, where ε is −1.1 + 12i across c and 5.3 + 0.74i along c."]}, "run_times": {"this_property": ["r²SCAN single point with independent-particle optics (8 atoms, 1,280 k-points, 35 empty bands, spin-polarised): 57 min on 4 vCPUs (AMD EPYC)."]}}